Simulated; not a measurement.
{"material": "amorphous SiO₂/largely crystalline HfO₂ with an oxide layer of 75% Ge and 25% Th", "family": "dipole layers between amorphous silica and largely crystalline hafnia", "design": {"dopant": "Ge", "codopant": "Th", "share": 25}, "added_cations_1e14_per_cm2": {"Ge": 5.44, "Th": 1.81}, "method": "Learned potentials made this structure. NEP89 quenched the two films, and PET-MAD relaxed them, and then, with every mass set to 25 u, melted the middle of the stack at 5000 K, held it at 3200 K for 4.5 ps, cooled it to 1400 K in 9 ps and then to 100 K, and relaxed it. r²SCAN at 500 eV (PAW, Γ point, dipole correction) then relaxed it for up to 12 steps, towards 0.12 eV/Å. Atoms tagged 0 stayed where the potentials put them, and those tagged 2 moved as one body. The undoped stacks' and crystalline oxides' values were calculated beforehand in the DFT code, with the same PAW files. A threshold shift is the vacuum step of a blank, which is the same stack with a layer of HfO₂, less this stack's.", "check_against_measurements": "This method missed its check: for six elements, differences between mean shifts were 0.32 V off, where 0.25 was allowed and predicting no change gives 0.44. That supports a large change's direction, and not its size. The other quantities are unchecked. No measured shift was compared for Ge. No measured shift was compared for Th.", "limits": "There is no silicon channel, gate metal or fixed charge, and the layer was put at the interface by hand. The potentials have no explicit long-range electrostatics. PET-MAD's energies favour large dipoles more than r²SCAN's do, so it probably exaggerates differences between layers. The slab's free faces can set its gap. The melt's height is fixed by an assumed volume for each oxide, which the added thickness mostly repeats.", "note": "This is one small glass. Its step scatters from glass to glass by 0.6 to 1.2 V, depending on the layer, so only the mean of many is a prediction. A state's shares are as the DFT code divides it among the atoms, and another division would give other shares.", "zero_of_the_shifts": "The blank only adds HfO₂ to HfO₂, which should shift nothing, yet its vacuum step lies 0.26 ± 0.05 V from that of the stack with no layer, for an unknown cause. So the zero of these shifts is unsure by about that much, and those from the blank were mostly more negative than the measured ones. This layer's mean shift is negative from the blank and positive from the stack with no layer, so the calculation doesn't show which way it moves a threshold.", "threshold_shift_of_all_cells_V": {"mean": -0.106, "standard_error": 0.07, "cells": 124, "mean_from_the_stack_with_no_layer": 0.166}, "r2SCAN": {"vacuum_step_hafnia_less_silica_eV": -1.784, "slab_gap_eV": 4.093, "highest_filled_state_shares": {"O": 0.97, "Si": 0.0, "Hf": 0.03, "Th": 0.0, "Ge": 0.01}, "lowest_empty_state_shares": {"O": 0.51, "Si": 0.01, "Hf": 0.39, "Th": 0.02, "Ge": 0.07}, "threshold_shift_V": 0.694, "largest_force_left_eV_per_angstrom": 0.42, "dopants": {"Ge": {"effective_coordination_number": 4.25, "oxygen_bond_angstrom": 1.776, "share_of_its_oxygens_on_Si": 0.22, "share_of_its_oxygens_on_Hf": 0.61}, "Th": {"effective_coordination_number": 4.96, "oxygen_bond_angstrom": 2.288, "share_of_its_oxygens_on_Si": 0.25, "share_of_its_oxygens_on_Hf": 0.67}}, "Si_O_Si_bridges": 43, "oxygens_on_one_Si": 11, "O_O_bonds": 0}, "structure_from_the_learned_potentials": {"cell_angstrom": [10.5, 10.5, 29.0], "elements": "O O O Si O O Si Si O O O O O O Si O O Si Si O O O Si O O Si Si Si Si O O O Si Si O O O O O O O O O Si O Si O O O O O O Si Si Si O Si O Si O Si O O Si O Si Si O O O O O O O Hf Hf O O O Hf O O O Hf O Hf Hf O O O O Hf O Hf O O Hf O Hf O Hf O O Hf O Hf O O O O O O Hf O O O O Hf Hf Hf O O O O O Hf O Hf O O O Hf Hf Hf O O Hf O Hf O O O O O O O O O Th Ge O Ge O O O O Ge Ge O O O O Ge O O Ge O Th", "tags": "010101000100110001111001111100000010100001110011001100111000000011110011212111122111122221111111211112222122122221112211222111121211211221221121111111111111111111111111", "positions_angstrom": [[1.491, 1.993, 8.727], [2.37, 4.357, 9.972], [9.067, 2.102, 5.221], [1.556, 1.025, 15.213], [9.126, 8.83, 7.379], [3.767, 5.566, 11.738], [10.117, 4.784, 8.103], [3.852, 3.66, 6.39], [1.049, 8.034, 7.446], [4.966, 8.599, 10.14], [8.272, 7.332, 5.378], [5.706, 0.946, 7.948], [7.187, 2.02, 9.916], [0.376, 10.105, 8.984], [5.2, 6.271, 7.005], [8.322, 10.027, 5.184], [3.523, 3.583, 7.95], [0.57, 1.048, 9.692], [4.758, 5.564, 13.013], [5.162, 2.642, 16.541], [7.423, 7.644, 10.58], [2.605, 4.09, 5.478], [10.39, 8.672, 8.381], [1.135, 0.941, 11.218], [9.146, 6.164, 11.692], [8.53, 2.276, 10.894], [6.491, 8.971, 10.554], [10.226, 4.75, 11.322], [1.323, 4.971, 5.852], [8.034, 4.657, 5.575], [4.728, 7.453, 5.999], [4.507, 6.543, 8.452], [7.152, 0.854, 8.699], [3.943, 8.838, 6.295], [2.68, 7.206, 10.011], [4.949, 4.838, 6.3], [10.109, 4.718, 9.678], [9.481, 3.463, 7.399], [6.614, 1.457, 5.502], [8.233, 0.871, 7.48], [0.058, 4.29, 5.113], [7.201, 9.939, 9.46], [7.126, 10.104, 16.701], [3.892, 7.866, 9.138], [1.112, 4.947, 7.48], [1.286, 8.006, 5.833], [0.502, 3.392, 11.943], [3.877, 2.211, 10.125], [4.82, 10.1, 5.868], [6.773, 6.34, 7.266], [8.64, 3.79, 11.532], [9.965, 7.763, 9.663], [9.26, 3.594, 5.782], [5.319, 1.043, 6.358], [2.78, 2.97, 9.217], [2.922, 1.853, 15.326], [1.282, 2.063, 12.416], [9.29, 6.03, 7.463], [9.034, 8.709, 5.754], [0.013, 8.662, 5.105], [8.076, 6.075, 6.382], [2.578, 8.879, 5.444], [1.52, 6.485, 5.355], [8.101, 0.973, 5.857], [6.639, 9.699, 12.024], [2.445, 5.753, 10.781], [9.012, 7.637, 10.964], [9.884, 5.161, 13.956], [3.565, 8.89, 7.874], [4.25, 2.17, 5.962], [2.852, 2.331, 12.619], [9.654, 1.813, 9.836], [6.662, 5.282, 23.189], [9.566, 9.129, 17.218], [3.95, 5.519, 23.289], [2.491, 8.537, 19.396], [7.623, 3.788, 20.346], [0.765, 9.7, 19.856], [9.696, 3.292, 18.966], [4.066, 1.616, 23.328], [7.974, 0.167, 23.331], [5.66, 0.289, 19.683], [7.488, 4.825, 15.219], [9.359, 9.143, 19.293], [7.499, 8.411, 18.735], [6.731, 7.209, 22.502], [1.168, 3.475, 21.72], [5.028, 7.232, 23.722], [10.248, 3.399, 23.308], [9.289, 8.895, 11.974], [5.498, 9.635, 14.565], [3.49, 3.736, 15.761], [7.697, 2.038, 15.963], [8.931, 0.45, 16.347], [2.267, 6.757, 20.324], [5.948, 7.597, 16.451], [9.324, 8.989, 23.124], [1.764, 3.824, 19.852], [6.8, 3.867, 16.788], [6.823, 2.407, 18.387], [4.592, 1.812, 18.566], [7.79, 7.967, 23.895], [8.077, 6.092, 21.358], [8.94, 5.019, 22.882], [5.457, 1.866, 21.895], [1.277, 2.225, 18.46], [2.48, 2.026, 22.247], [4.66, 5.306, 21.474], [8.078, 1.249, 20.924], [2.096, 4.932, 22.726], [2.744, 10.408, 23.488], [8.249, 8.923, 21.413], [6.152, 3.788, 21.74], [1.793, 9.916, 15.145], [3.079, 9.426, 21.15], [7.561, 5.358, 18.062], [10.023, 6.679, 23.368], [3.939, 8.846, 22.958], [5.882, 9.433, 18.231], [7.972, 5.464, 13.432], [4.397, 3.566, 23.803], [5.258, 10.427, 23.448], [7.785, 3.206, 22.787], [4.777, 3.505, 19.756], [9.668, 7.11, 19.152], [8.909, 5.265, 19.592], [4.368, 8.086, 18.467], [9.151, 1.711, 22.665], [1.809, 4.686, 15.492], [10.472, 0.261, 23.276], [9.901, 5.553, 16.765], [5.894, 0.875, 15.55], [6.594, 0.026, 21.823], [3.396, 4.936, 19.671], [9.05, 0.738, 18.532], [2.643, 7.259, 23.184], [1.453, 0.13, 21.755], [0.577, 1.356, 16.569], [1.06, 6.736, 21.977], [5.564, 8.68, 21.555], [0.18, 1.744, 21.141], [10.34, 5.078, 21.262], [0.602, 8.705, 22.091], [5.014, 5.121, 16.57], [5.723, 1.726, 13.74], [3.403, 7.522, 15.745], [4.904, 7.035, 13.618], [4.695, 0.271, 17.188], [4.876, 2.615, 12.046], [1.863, 8.361, 15.926], [6.19, 4.947, 12.497], [0.375, 5.598, 15.311], [8.477, 1.252, 12.147], [1.708, 8.564, 17.624], [4.24, 4.355, 13.965], [3.183, 5.907, 18.04], [8.256, 10.118, 12.732], [5.918, 8.002, 14.647], [0.596, 7.38, 15.199], [2.669, 1.109, 19.253], [8.589, 10.238, 14.437], [7.553, 7.338, 14.261], [4.362, 6.77, 17.035], [0.743, 1.469, 13.861], [2.871, 3.114, 17.719], [8.275, 2.191, 19.374], [1.037, 5.812, 11.551], [8.436, 7.197, 16.783]]}, "structure_after_r2SCAN": {"cell_angstrom": [10.5, 10.5, 29.0], "elements": "O O O Si O O Si Si O O O O O O Si O O Si Si O O O Si O O Si Si Si Si O O O Si Si O O O O O O O O O Si O Si O O O O O O Si Si Si O Si O Si O Si O O Si O Si Si O O O O O O O Hf Hf O O O Hf O O O Hf O Hf Hf O O O O Hf O Hf O O Hf O Hf O Hf O O Hf O Hf O O O O O O Hf O O O O Hf Hf Hf O O O O O Hf O Hf O O O Hf Hf Hf O O Hf O Hf O O O O O O O O O Th Ge O Ge O O O O Ge Ge O O O O Ge O O Ge O Th", "tags": "010101000100110001111001111100000010100001110011001100111000000011110011212111122111122221111111211112222122122221112211222111121211211221221121111111111111111111111111", "positions_angstrom": [[1.491, 1.993, 8.727], [2.167, 4.412, 9.81], [9.067, 2.102, 5.221], [1.169, 0.662, 14.988], [9.126, 8.83, 7.379], [3.655, 5.315, 11.552], [10.117, 4.784, 8.103], [3.852, 3.66, 6.39], [1.049, 8.034, 7.446], [4.922, 8.599, 10.109], [8.272, 7.332, 5.378], [5.706, 0.946, 7.948], [7.177, 2.002, 9.909], [0.404, 10.08, 8.997], [5.2, 6.271, 7.005], [8.322, 10.027, 5.184], [3.523, 3.583, 7.95], [0.607, 1.021, 9.688], [4.667, 5.381, 12.783], [4.841, 2.252, 16.278], [7.379, 7.58, 10.426], [2.605, 4.09, 5.478], [10.39, 8.672, 8.381], [1.263, 0.929, 11.172], [9.048, 6.112, 11.594], [8.518, 2.206, 10.891], [6.465, 8.914, 10.456], [10.188, 4.73, 11.353], [1.323, 4.971, 5.852], [8.034, 4.657, 5.575], [4.728, 7.453, 5.999], [4.507, 6.543, 8.452], [7.152, 0.854, 8.699], [3.943, 8.838, 6.295], [2.635, 7.2, 9.989], [4.949, 4.838, 6.3], [10.035, 4.687, 9.684], [9.481, 3.463, 7.399], [6.614, 1.457, 5.502], [8.233, 0.871, 7.48], [0.058, 4.29, 5.113], [7.197, 9.918, 9.412], [6.859, 9.572, 16.363], [3.856, 7.854, 9.12], [1.112, 4.947, 7.48], [1.286, 8.006, 5.833], [0.517, 3.332, 11.801], [3.698, 2.257, 10.16], [4.82, 10.1, 5.868], [6.773, 6.34, 7.266], [8.591, 3.71, 11.538], [9.976, 7.688, 9.6], [9.26, 3.594, 5.782], [5.319, 1.043, 6.358], [2.687, 3.03, 9.173], [2.48, 1.439, 15.482], [1.278, 2.041, 12.381], [9.29, 6.03, 7.463], [9.034, 8.709, 5.754], [0.013, 8.662, 5.105], [8.076, 6.075, 6.382], [2.578, 8.879, 5.444], [1.52, 6.485, 5.355], [8.101, 0.973, 5.857], [6.606, 9.618, 11.921], [2.334, 5.738, 10.697], [8.96, 7.559, 10.843], [9.756, 4.814, 13.586], [3.565, 8.89, 7.874], [4.25, 2.17, 5.962], [2.789, 2.344, 12.884], [9.653, 1.715, 9.87], [6.187, 4.654, 22.848], [9.278, 8.576, 16.997], [3.474, 4.891, 22.948], [2.114, 7.805, 18.986], [7.259, 3.188, 20.042], [0.398, 9.087, 19.52], [9.326, 2.722, 18.602], [3.591, 0.988, 22.988], [7.498, -0.46, 22.99], [5.3, -0.264, 19.362], [7.244, 4.462, 14.934], [8.985, 8.567, 19.077], [7.161, 7.818, 18.382], [6.256, 6.582, 22.162], [0.692, 2.847, 21.379], [4.553, 6.604, 23.381], [9.772, 2.772, 22.967], [9.272, 8.844, 11.799], [5.281, 9.351, 14.224], [3.244, 3.314, 15.347], [7.461, 1.612, 15.769], [8.675, -0.058, 16.215], [1.816, 6.055, 20.03], [5.615, 7.202, 16.116], [8.849, 8.362, 22.783], [1.346, 3.312, 19.549], [6.546, 3.375, 16.466], [6.472, 1.868, 18.081], [4.36, 1.294, 18.3], [7.315, 7.34, 23.555], [7.602, 5.464, 21.017], [8.465, 4.391, 22.542], [4.982, 1.238, 21.555], [1.034, 1.976, 17.95], [2.005, 1.398, 21.906], [4.185, 4.678, 21.133], [7.604, 0.644, 20.615], [1.62, 4.304, 22.385], [2.269, 9.78, 23.147], [7.774, 8.295, 21.073], [5.676, 3.16, 21.4], [1.386, 9.585, 14.691], [2.617, 8.765, 20.768], [7.298, 4.824, 17.709], [9.548, 6.051, 23.028], [3.464, 8.218, 22.617], [5.597, 8.915, 17.879], [7.817, 5.159, 13.169], [3.922, 2.939, 23.462], [4.782, 9.799, 23.108], [7.31, 2.578, 22.446], [4.403, 2.998, 19.408], [9.344, 6.529, 18.932], [8.536, 4.688, 19.308], [4.087, 7.63, 18.165], [8.676, 1.083, 22.324], [1.673, 4.398, 15.004], [9.997, -0.366, 22.935], [9.739, 5.101, 16.411], [5.683, 0.469, 15.347], [6.118, -0.602, 21.482], [2.946, 4.409, 19.112], [8.597, 0.122, 18.331], [2.168, 6.632, 22.843], [0.978, -0.498, 21.414], [0.115, 0.906, 16.279], [0.584, 6.109, 21.636], [5.089, 8.052, 21.214], [-0.308, 1.118, 20.832], [9.874, 4.441, 20.945], [0.126, 8.078, 21.751], [4.581, 4.742, 16.492], [5.5, 1.508, 13.648], [3.109, 7.212, 15.334], [4.794, 6.895, 13.225], [4.46, -0.191, 16.86], [4.833, 2.489, 11.956], [1.586, 8.078, 15.56], [6.063, 4.707, 12.213], [0.212, 5.273, 14.977], [8.396, 1.184, 12.137], [1.525, 8.451, 17.235], [4.281, 4.233, 13.837], [2.605, 5.859, 17.745], [8.217, 10.001, 12.584], [5.755, 7.739, 14.385], [0.324, 7.049, 14.896], [2.356, 0.82, 18.698], [8.505, 9.93, 14.271], [7.388, 7.026, 14.058], [3.95, 6.423, 16.685], [0.525, 1.37, 13.673], [2.51, 3.188, 17.41], [7.906, 1.633, 19.1], [0.98, 5.816, 11.554], [8.153, 6.676, 16.501]]}, "run_times": ["melt and quench of 2 cells with the learned potential PET-MAD, 64 runs (168 atoms): 2,076 to 5,942 s each on 4 vCPUs (AMD EPYC, Intel Xeon).", "r²SCAN relaxation, 127 runs (168 atoms): 163 to 1,431 s each on 16 vCPUs (AMD EPYC, Intel Xeon).", "HSE06 single point, 4 runs (168 atoms): 518 to 877 s each on 16 vCPUs (AMD EPYC, Intel Xeon)."]}